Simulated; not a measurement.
{"formula": "K2RuBr4Cl2", "space_group": "C2/m", "property": "magnetic ordering temperature, exchange couplings and magnons", "method": {"name": "r²SCAN+rVV10 fit to collinear orders' energies, with a classical Monte Carlo", "program": "The DFT code and UppASD 6.0.2", "known_error": "On insulators in our tests, it came within a quarter of the measured ordering temperature for 8 of 17, and was mostly too high."}, "notes": ["The couplings are from the energies of collinear orders, with the relaxed crystal held. 16 runs were made, in cells of up to 36 atoms. The k-meshes have 24 to 42 points.", "The magnons are from linear spin-wave theory without anisotropy.", "The Curie–Weiss temperature is much rougher than an ordering temperature, and can have the wrong sign where couplings compete.", "A coupling's neighbours are the number of such pairs that an atom of its first site has, on average.", "With the same couplings, quantum spins S would have mean-field and Curie–Weiss temperatures (S + 1)/S times as large as these classical ones.", "The remaining notes are on the crystal's structure and ground state.", "Without a U, the gap in r²SCAN+rVV10 of a compound with moments on an open d shell can be several times too narrow.", "r²SCAN+rVV10 can choose the wrong magnetic order, or give one to a crystal that really has none."], "caution": "The crystal's structure or ground state is in some doubt; see the notes after the results.", "values": {"neel_temperature_K": 51, "mean_field_temperature_K": 67, "curie_weiss_temperature_K": -67, "model_keeps_the_order": true, "magnon_bandwidth_meV": 18, "fastest_magnon_speed_km_per_s": 12, "slowest_magnon_speed_km_per_s": 9.3, "mean_spins_with_what_they_induce_μB": {"Ru": 2.0}, "chief_couplings": [{"pair": "Ru–Ru", "distance_Å": 6.94, "neighbours": 4, "spins": "opposed", "J_meV": -1.84}, {"pair": "Ru–Ru", "distance_Å": 7.0, "neighbours": 4, "spins": "opposed", "J_meV": -2.48}, {"pair": "Ru–Ru", "distance_Å": 7.32, "neighbours": 2, "spins": "parallel", "J_meV": -0.13}, {"pair": "Ru–Ru", "distance_Å": 7.45, "neighbours": 2, "spins": "parallel", "J_meV": 0.13}]}, "structure": {"cell": {"a": 11.782, "b": 7.32, "c": 7.449, "beta": 128.46}, "sites": [["K", "4i", 0.249, 0, 0.7232], ["Ru", "2a", 0, 0, 0], ["Br", "8j", 0.0272, 0.241, 0.79], ["Cl", "4i", 0.2466, 0, 0.2874]], "relaxed_in": "r²SCAN+rVV10", "starting_structure": "a calculated one from the Alexandria database"}, "ground_state": {"method": "r²SCAN+rVV10", "program": "dft", "energy_above_hull_meV_per_atom": 0, "magnetic_order": "antiferromagnetic"}, "notes_on_the_results": {"notes": ["They are fitted to E = −Σ J e·e over pairs of unit vectors, so a positive J favours parallel spins. There are 5 couplings, out to 9.2 Å, which take in those of longer bonds. Of the couplings, 1 is too small to tell from none, and taken as none. The fit misses the energies by 0.11 meV per spin, where those energies span 17 meV per spin.", "All of one atom's couplings add up to: Ru +17.3 meV. In such a sum each counts as positive where it favours this order. In the model, parallel spins lie 17 meV per spin above this order, with the structure held.", "In the model this order is stable against every small turn, so no spiral, canting or other order lies lower.", "The remaining notes are on the crystal's structure and ground state.", "The ground state leaves out spin–orbit coupling, which is strong on Ru, and can change or remove the moments, and with them the order and any gap."]}, "run_times": {"this_property": ["r²SCAN+rVV10 single point, 16 runs (spin-polarised): from 13 s (18 atoms, 42 k-points) to 55 s (36 atoms, 24 k-points) on 16 vCPUs (Intel Xeon), summing to 6.9 min.", "UppASD, classical Heisenberg Monte Carlo temperature scan with the model's ground state and spin waves (2 spins and 12 couplings per cell, supercells of some thousands of spins): 19 s on 16 vCPUs (AMD EPYC).", "Together these used 1.9 vCPU-hours."]}}